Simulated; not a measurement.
{"formula": "Ba4YPd3O12", "space_group": "R-3m", "property": "relaxed structure and formation energy", "method": {"name": "r²SCAN", "program": "dft", "known_error": "On oxides and halides in our tests, it missed measured formation enthalpies by 0.07 eV per atom and volumes by 1% on average. Its competing phases and elements may have used any of our builds. Put on one zero, their energies agreed within 0.13 meV per atom in nine of ten, but about one magnetic run in fifty ended in another state."}, "notes": ["A learned potential took the relaxation's first steps, and DFT finished it. No distortion of lower symmetry was looked for, except any that an order of spins or orbitals brings, so the crystal may be unstable against one.", "The hull is built from a list of measured and predicted phases of these elements, in the same method. Most of those were relaxed by a learned potential and then loosely by DFT, which in a few left the potential's cell as it was.", "In our tests the cohesive energies of 22 transition metals missed by 0.4 eV per atom on average, and a compound carries its elements' errors in proportion.", "The states at the Fermi level are averaged over about 0.1 eV.", "A label such as Ba1 counts that element's sites, in the structure's order.", "Our list of phases has no other structure of this formula, so none was compared.", "Without a U, r²SCAN can turn an insulating oxide or halide with moments into a metal.", "r²SCAN can give a metal moments that are too large, or that the real one lacks, and can choose the wrong order."], "caution": "Some of these results are doubtful; see the notes after them.", "values": {"formation_energy_eV_per_atom": -2.028, "energy_above_hull_meV_per_atom": 6, "cohesive_energy_eV_per_atom": 4.96, "band_gap_eV": 0.0, "states_at_fermi_level_per_eV_per_atom": 0.44, "unenhanced_sommerfeld_coefficient_mJ_per_K2_per_mol_of_atoms": 1.03, "density_g_per_cm3": 6.47, "volume_Å3_per_atom": 14.76, "magnetic_order": "ferromagnetic", "kind_of_order_is_decided_in_this_method": true, "net_moment_μB_per_formula_unit": 0.99, "dimensions_of_bonding": 3, "is_polar": false, "nearest_neighbours_Å": {"Pd–O": 1.94, "Y–O": 2.18, "Ba–O": 2.93}, "neighbours": {"Ba1": "12 O (6 at 2.93, 3 at 3.05 and 3 at 3.12 Å) [BaO₁₂ anticuboctahedron]", "Ba2": "12 O (6 at 2.93, 3 at 2.96 and 3 at 3.11 Å) [BaO₁₂ cuboctahedron]", "Y": "6 O at 2.18 Å [YO₆ octahedron]", "Pd1 and Pd2": "6 O at 1.94 to 2.04 Å [PdO₆ octahedron, angles 81 to 97°]", "O1": "2 Pd at 2.01 and 2.04 Å (81° apart) and 4 Ba (2 at 2.93, 1 at 2.96 and 1 at 3.12 Å)", "O2": "1 Pd at 1.94 Å, 1 Y at 2.18 Å and 4 Ba (2 at 2.93, 1 at 3.05 and 1 at 3.11 Å)"}, "shortest_distances_of_other_pairs_Å": {"Pd–Pd": 2.63, "Ba–Pd": 3.51, "Ba–Y": 3.64}, "lowest_mixture_of_other_formulas": [{"formula": "BaPdO3", "space_group": "P6_3cm", "share_of_atoms": 0.667, "formation_energy_eV_per_atom": -1.664, "structure_is_by_analogy": true}, {"formula": "Ba5Pd2O9", "space_group": "P321", "share_of_atoms": 0.133, "formation_energy_eV_per_atom": -2.133, "structure_is_by_analogy": true}, {"formula": "Y2O3", "space_group": "Ia-3", "share_of_atoms": 0.125, "formation_energy_eV_per_atom": -3.871, "structure_is_from": "the Materials Project"}, {"formula": "BaO2", "space_group": "I4/mmm", "share_of_atoms": 0.075, "formation_energy_eV_per_atom": -2.087, "structure_is_from": "the Materials Project"}], "energy_above_that_mixture_meV_per_atom": 6}, "structure": {"cell": {"a": 5.845, "c": 29.934}, "sites": [["Ba", "6c", 0, 0, 0.1258], ["Ba", "6c", 0, 0, 0.2873], ["Y", "3a", 0, 0, 0], ["Pd", "3b", 0, 0, 0.5], ["Pd", "6c", 0, 0, 0.412], ["O", "18h", 0.1516, 0.8484, 0.4568], ["O", "18h", 0.1592, 0.8408, 0.624]], "relaxed_in": "r²SCAN", "before_relaxation": {"source": "a guess, made by putting other elements into another crystal's structure, and relaxing or resizing it with learned potentials", "space_group": "R-3m", "cell": {"a": 5.847, "c": 29.855}, "sites": [["Ba", "6c", 0, 0, 0.1258], ["Ba", "6c", 0, 0, 0.289], ["Y", "3a", 0, 0, 0], ["Pd", "3b", 0, 0, 0.5], ["Pd", "6c", 0, 0, 0.4121], ["O", "18h", 0.1523, 0.8477, 0.4572], ["O", "18h", 0.1595, 0.8405, 0.6239]]}}, "notes_on_the_results": {"notes": ["Through its 12 O, Ba1 shares faces with 7 Ba, 1 Y and 6 Pd, and corners with 9 Ba and 3 Pd. Through its 12 O, Ba2 shares faces with 7 Ba, 3 Y and 4 Pd, and corners with 9 Ba and 3 Pd. Through its 6 O, Y shares faces with 8 Ba, and corners with 6 Pd. Through its 6 O, Pd1 shares faces with 6 Ba and 2 Pd, and corners with 6 Ba. Through its 6 O, Pd2 shares faces with 7 Ba and 1 Pd, and corners with 3 Ba and 3 Y.", "The formation energy is relative to bcc Ba, hcp Y (ferromagnetic in r²SCAN, unlike the real metal; the moments lower that metal by about 40 meV per Y atom), fcc Pd (ferromagnetic in r²SCAN, unlike the real metal; the moments lower that metal by about 10 meV per Pd atom) and O₂ molecules.", "The relaxed crystal is itself among the listed phases, one built by analogy with a form of Ba₄CeMn₃O₁₂.", "Its Fermi level lies about 0.1 eV below a gap of about 2.0 eV, with 1 hole between them for every 20 atoms. A functional without exact exchange, or a high symmetry, can spread out a carrier that the real crystal traps."]}, "run_times": {"relaxation_and_ground_state": ["The learned potential PET-MAD, first guess at the structure, which DFT may not use (20 atoms): 14 s on 4 vCPUs (Intel Xeon).", "r²SCAN single point, 6 runs (20 atoms): from 12 s (98 k-points, spin-polarised, light settings) to 43 s (64 k-points, spin-polarised, light settings) on 4 vCPUs, summing to 2.3 min.", "r²SCAN single point, 5 runs: from 12 s (40 atoms, 49 k-points, spin-polarised, light settings) to 20 s (20 atoms, 338 k-points) on 16 vCPUs, summing to 78 s.", "r²SCAN relaxation (20 atoms, 196 k-points, spin-polarised, 5 steps): 40 s on 16 vCPUs (Intel Xeon).", "r²SCAN single point with band energies, 2 runs (20 atoms, 338 k-points, spin-polarised): 26 s (bands at 98 k-points) and 30 s (bands at 24 k-points) on 16 vCPUs.", "Together these used 56 vCPU-minutes."]}}